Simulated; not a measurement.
{"formula": "V4AuC2S", "space_group": "P-6m2", "property": "Mössbauer parameters", "of": {"nucleus": "197Au"}, "method": {"name": "r²SCAN", "program": "dft", "known_error": "Those of linear gold(I) were 11 to 38% too small, and those of square-planar gold(III) up to 1.9 mm/s off, most of all where the measured one is near zero."}, "notes": ["Spin–orbit coupling is left out, which can move the gradients at and beside Au. In our tests it moved some heavy elements' by next to nothing, and Bi's in Bi₂Se₃ by over half.", "The line was fitted to shifts from −1.47 to +2.45 mm/s, so one outside that range may be further off."], "values": {"sites": {"Au": {"isomer_shift_mm_per_s": null, "quadrupole_splitting_mm_per_s": -1.97, "Vzz_1e21_V_per_m2": -18.6, "asymmetry": 0, "Vzz_axis": "along c"}}}, "structure": {"cell": {"a": 3.043, "c": 11.78}, "sites": [["V", "2g", 0, 0, 0.3611], ["V", "2h", "1/3", "2/3", 0.1862], ["Au", "1a", 0, 0, 0], ["C", "2i", "2/3", "1/3", 0.2678], ["S", "1d", "1/3", "2/3", 0.5]], "relaxed_in": "r²SCAN", "starting_structure": "a calculated one from the Open Quantum Materials Database"}, "ground_state": {"method": "r²SCAN", "program": "dft", "energy_above_hull_meV_per_atom": 87, "magnetic_order": "none"}, "notes_on_the_results": {"notes": ["The parameters are for atoms at rest. Velocities are for the γ ray of 77.3 keV. The splitting has the sign of eQVzz, for the ground level's tabulated quadrupole moment Q of +547 mb (Stone, IAEA, INDC(NDS)-0833, 2021).", "At Au the isomer shift comes out as +3.42 mm/s.", "By Löwdin's projections in the DFT code, Au's d orbitals hold 9.62 electrons, and dxy + dx²−y² − (dxz + dyz)/2 − dz² is +0.07, with z along the axis of Vzz. These counts move charge from anions to cations, so they compare only between sites with like neighbours, and to about 0.03 electron. A positive imbalance makes Vzz more positive, but uneven p orbitals, which aren't counted, often outweigh it.", "The isomer shift is against a source in Pt, from the density at the nucleus by a straight line that is fitted to the measured shifts of 12 sites. It misses those by nearly a fifth of their range, so the shift isn't given as a value."]}, "run_times": {"this_property": ["r²SCAN single point with electric field gradients (8 atoms, 5,103 k-points): 70 s on 4 vCPUs (Intel Xeon).", "r²SCAN single point with electric field gradients on a coarser k-mesh as a check (8 atoms, 2,646 k-points): 43 s on 4 vCPUs (Intel Xeon).", "r²SCAN single point (8 atoms, 1,280 k-points): 27 s on 4 vCPUs (Intel Xeon).", "Together these used 9.3 vCPU-minutes."]}}